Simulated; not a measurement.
{"formula": "CuGaSnS4", "space_group": "I-4", "property": "surface energy and band edges", "of": {"face": "(1 0 0)", "termination": "half a plane of S, with half a plane of S at 0.11 Å and CuGaSn at 1.42 Å beneath it as cut"}, "method": {"name": "r²SCAN on a slab, with HSE06 for the band edges that are marked so", "program": "dft", "known_error": "In our tests on ten faces, ionisation energies were on average 0.4 eV off in HSE06 and 0.8 in r²SCAN, and up to 1.1 and 1.7 too low (MgO), and seven faces' affinities 0.3 and 0.4 eV off on average, and up to 0.9 and 1.2; the surface energy is untested."}, "notes": ["The band edges are the crystal's own, and leave out the face's states in the gap.", "The cut isn't flat, but goes round some atoms.", "The cut breaks 3.5 Cu–S (2.31 Å) and 3.5 Sn–S (2.43 Å) bonds per nm², for the two new faces together.", "The slab is bare and stoichiometric. A learned potential (PET-OMat) chose its cut and starting positions, from which r²SCAN relaxed it, with its middle held. A reconstruction may have been missed.", "The values leave out spin–orbit coupling.", "The remaining notes are on the crystal's structure and ground state.", "r²SCAN puts Cu's and Ag's filled d levels too high, so such a compound's gap is typically 0.6 to 1.1 eV too narrow, and can close."], "caution": "Some of these results are doubtful; see the notes after them.", "values": {"surface_energy_J_per_m2": 0.59, "ionisation_energy_eV": 6.06, "electron_affinity_eV": 4.77, "ionisation_energy_hse06_eV": 6.68, "electron_affinity_hse06_eV": 4.59, "gap_at_face_eV": 0.34, "filled_surface_states_above_valence_top_eV": 0.54, "empty_surface_states_below_conduction_bottom_eV": 0.4, "tensile_surface_stress_averaged_over_directions_N_per_m": 0.1, "outer_atoms_move_out_from_slab_middle_A": {"S": -0.08}}, "structure": {"cell": {"a": 5.425, "c": 10.465}, "sites": [["Cu", "2a", 0, 0, 0], ["Ga", "2c", 0, 0.5, 0.25], ["Sn", "2b", 0, 0, 0.5], ["S", "8g", 0.2387, 0.2416, 0.8676]], "relaxed_in": "r²SCAN", "starting_structure": "a calculated one, made by putting other elements into a structure from the Materials Project or the Crystallography Open Database and relaxing it with the learned potential PET-OMat", "slab": {"atoms": 84, "thickness_A": 16.3, "surface_cell": {"a": 10.47, "b": 10.85, "gamma": 90.0}}}, "ground_state": {"method": "r²SCAN", "program": "dft", "energy_above_hull_meV_per_atom": 32, "magnetic_order": "none"}, "notes_on_the_results": {"notes": ["Relaxing forms new S–S bonds of 2.12 Å, and doubles the face's cell.", "It moves Sn atoms by up to 1.1 Å, so the values are of a face that has rearranged, and may no longer end as it was cut."]}, "run_times": {"this_property": ["The learned potential PET-OMat, first guess at the structure, which DFT may not use (7 atoms): 9 s on 4 vCPUs (Intel Xeon).", "The learned potential PET-OMat, screening and relaxations of candidate slabs, 5 runs (at most 128 atoms): from 62 s (1 face) to 7.0 min (13 faces) on 16 vCPUs (AMD EPYC), summing to 14 min.", "r²SCAN single point, 21 runs: from 17 s (35 atoms, 16 k-points, cell with vacuum) to 4.7 min (84 atoms, 48 k-points, cell with vacuum) on 16 vCPUs, summing to 24 min.", "r²SCAN single point, 7 runs: from 8 s (7 atoms, 80 k-points) to 2.5 min (56 atoms, 9 k-points, cell with vacuum) on 4 vCPUs, summing to 4.5 min.", "r²SCAN relaxation in a fixed cell, 6 runs (cell with vacuum): from 29 s (42 atoms, 9 k-points, 6 steps) to 3.1 min (84 atoms, 20 k-points, 7 steps) on 16 vCPUs, summing to 9.5 min.", "r²SCAN relaxation in a fixed cell (56 atoms, 4 k-points, cell with vacuum, 8 steps): 3.9 min on 4 vCPUs (Intel Xeon 6975P-C).", "r²SCAN single point with band energies, 3 runs (cell with vacuum): from 72 s (56 atoms, 16 k-points, bands at 20 k-points) to 3.9 min (84 atoms, 48 k-points, bands at 14 k-points) on 16 vCPUs (AMD EPYC), summing to 6.8 min.", "r²SCAN single point with band energies, 2 runs (7 atoms, bands at 1 k-point): 5 s (4×4×4 k-mesh) and 6 s (5×5×5 k-mesh) on 4 vCPUs (AMD EPYC).", "HSE06 single point with band energies (7 atoms, 5×5×5 k-mesh, bands at 2 k-points): 15 s on 16 vCPUs (AMD EPYC).", "HSE06 single point, 3 runs (cell with vacuum): from 1.9 min (42 atoms, 9 k-points) to 5.9 min (56 atoms, 6 k-points) on 16 vCPUs, summing to 10 min.", "Together these used 18 vCPU-hours.", "These runs were for 6 cuts of its faces together."]}}